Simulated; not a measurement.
{"material": "amorphous SiO₂/largely crystalline HfO₂ with an oxide layer of 50% Nd and 50% W", "family": "dipole layers between amorphous silica and largely crystalline hafnia", "design": {"dopant": "W", "codopant": "Nd", "share": 50}, "added_cations_1e14_per_cm2": {"Nd": 3.63, "W": 3.63}, "method": "Learned potentials made this structure. NEP89 quenched the two films, and PET-MAD relaxed them, and then, with every mass set to 25 u, melted the middle of the stack at 5000 K, held it at 3200 K for 4.5 ps, cooled it to 1400 K in 9 ps and then to 100 K, and relaxed it. r²SCAN in our DFT code at 500 eV (PAW, Γ point, dipole correction) then relaxed it for up to 12 steps, towards 0.12 eV/Å. Atoms tagged 0 stayed where the potentials put them, and those tagged 2 moved as one body. The undoped stacks' and crystalline oxides' values were calculated beforehand in our DFT code, with the same PAW files. A threshold shift is the vacuum step of a blank, which is the same stack with a layer of HfO₂, less this stack's. The learned potential is poor for open 4f shells, so it melted La in place of Nd, and only the DFT relaxation tells the two apart. There Nd is trivalent, with its 4f electrons held in the core, so their levels are left out of the gap.", "check_against_measurements": "This method missed its check: for six elements, differences between mean shifts were 0.32 V off, where 0.25 was allowed and predicting no change gives 0.44. That supports a large change's direction, and not its size. The other quantities are unchecked. No measured shift was compared for Nd. No measured shift was compared for W.", "limits": "There is no silicon channel, gate metal or fixed charge, and the layer was put at the interface by hand. The potentials have no explicit long-range electrostatics. PET-MAD's energies favour large dipoles more than r²SCAN's do, so it probably exaggerates differences between layers. The slab's free faces can set its gap. The melt's height is fixed by an assumed volume for each oxide, which the added thickness mostly repeats.", "note": "This is one small glass. Its step scatters from glass to glass by 0.6 to 1.2 V, depending on the layer, so only the mean of many is a prediction. A state's shares are as our DFT code divides it among the atoms, and another division would give other shares.", "caution": "Some of these results are doubtful; see the notes after them.", "zero_of_the_shifts": "The blank only adds HfO₂ to HfO₂, which should shift nothing, yet its vacuum step lies 0.26 ± 0.05 V from that of the stack with no layer, for an unknown cause. So the zero of these shifts is unsure by about that much, and those from the blank were mostly more negative than the measured ones.", "threshold_shift_of_all_cells_V": {"mean": -0.322, "standard_error": 0.081, "cells": 128, "mean_from_the_stack_with_no_layer": -0.058}, "r2SCAN": {"vacuum_step_hafnia_less_silica_eV": -1.648, "slab_gap_eV": 3.087, "highest_filled_state_shares": {"O": 0.95, "Si": 0.04, "Hf": 0.0, "Nd": 0.01, "W": 0.0}, "lowest_empty_state_shares": {"O": 0.39, "Si": 0.01, "Hf": 0.02, "Nd": 0.01, "W": 0.58}, "threshold_shift_V": -0.351, "largest_force_left_eV_per_angstrom": 1.088, "dopants": {"Nd": {"effective_coordination_number": 5.6, "oxygen_bond_angstrom": 2.407, "share_of_its_oxygens_on_Si": 0.45, "share_of_its_oxygens_on_Hf": 0.59}, "W": {"effective_coordination_number": 4.53, "oxygen_bond_angstrom": 1.831, "share_of_its_oxygens_on_Si": 0.21, "share_of_its_oxygens_on_Hf": 0.58}}, "Si_O_Si_bridges": 40, "oxygens_on_one_Si": 16, "O_O_bonds": 0}, "HSE06_on_that_structure": {"vacuum_step_hafnia_less_silica_eV": -1.803, "slab_gap_eV": 4.202}, "structure_from_the_learned_potentials": {"cell_angstrom": [10.5, 10.5, 30.0], "elements": "O O O O Si O O Si O O O Si O O Si O O Si O O O O O O O O O O Si O Si O Si O O Si O Si O O O O Si O Si O O Si O O Si Si Si O O Si O O O O O Si Si O Si Si O Si Si Si O O O O O O O O O O O Hf Hf O Hf Hf O O O O O O O O O O O O O Hf O Hf O Hf O O O Hf O O O O Hf O O O O O Hf O Hf O Hf Hf Hf Hf Hf Hf Hf Hf O O O Hf Hf O O Hf O O O Hf O Hf O Nd Nd O O O O O W O O Nd O Nd O O O O W O W O O O O W", "tags": "10111101010011110011001101001001100010001001010101010111000000010100100111211111222121211122212122222212121112221111221211211111212212222222111211111111111111111111111111", "positions_angstrom": [[2.956, 3.216, 11.308], [8.316, 8.392, 5.397], [1.337, 6.15, 16.256], [1.198, 9.721, 13.056], [0.508, 9.709, 14.593], [7.213, 5.593, 18.787], [6.318, 6.711, 5.218], [4.18, 3.564, 10.351], [1.421, 1.264, 5.472], [6.418, 0.382, 10.244], [6.534, 1.057, 5.897], [5.37, 5.598, 5.91], [3.932, 10.05, 10.124], [4.129, 4.934, 9.472], [8.908, 7.497, 10.872], [9.591, 8.994, 14.594], [9.181, 1.003, 5.538], [1.27, 0.757, 8.769], [0.78, 1.666, 10.037], [8.757, 1.281, 10.949], [0.269, 9.429, 5.673], [5.67, 9.144, 5.705], [7.892, 7.099, 12.015], [3.359, 7.574, 8.923], [2.613, 5.385, 7.513], [3.574, 5.311, 15.279], [7.86, 4.992, 8.074], [8.038, 2.604, 7.255], [5.11, 5.885, 15.166], [3.978, 0.631, 5.673], [2.709, 4.539, 6.129], [9.261, 6.208, 9.942], [2.833, 8.871, 9.806], [3.137, 3.019, 6.426], [5.168, 0.045, 7.97], [8.206, 8.943, 8.297], [1.518, 9.711, 9.3], [0.126, 0.5, 6.056], [1.202, 4.577, 5.536], [2.591, 0.856, 7.842], [5.464, 4.019, 11.364], [9.595, 8.329, 7.718], [6.825, 8.054, 5.979], [5.988, 5.017, 14.096], [2.78, 1.459, 6.341], [4.625, 2.186, 9.57], [8.992, 4.563, 5.735], [6.853, 6.71, 17.645], [10.44, 6.802, 5.744], [7.551, 9.908, 12.539], [10.389, 5.257, 6.217], [1.232, 8.24, 12.273], [3.793, 6.082, 8.354], [10.332, 7.987, 11.533], [9.445, 3.598, 9.804], [7.38, 0.601, 11.538], [3.939, 5.173, 5.241], [8.042, 10.459, 7.732], [7.034, 8.044, 7.608], [0.086, 0.824, 7.668], [4.993, 6.322, 7.31], [9.786, 8.22, 6.103], [7.77, 4.099, 6.725], [8.322, 8.705, 9.888], [9.235, 4.966, 8.944], [5.021, 0.581, 9.483], [6.305, 4.276, 6.066], [5.329, 0.082, 6.347], [9.92, 2.371, 10.73], [7.97, 1.132, 6.62], [10.423, 5.112, 7.852], [2.451, 8.238, 11.226], [6.603, 9.491, 16.081], [10.031, 1.676, 18.916], [5.754, 7.079, 24.728], [0.512, 3.176, 17.005], [6.544, 1.771, 12.378], [10.068, 3.555, 20.991], [1.733, 10.4, 20.639], [3.491, 8.981, 19.428], [8.517, 1.828, 22.965], [1.797, 8.825, 24.354], [4.383, 0.076, 23.255], [0.696, 0.786, 14.988], [9.63, 3.578, 23.255], [6.184, 5.283, 20.605], [5.795, 5.322, 22.772], [4.104, 7.308, 21.2], [4.621, 0.152, 21.021], [1.163, 7.32, 19.833], [8.196, 7.074, 24.78], [2.944, 0.075, 24.778], [3.268, 5.326, 22.966], [9.526, 7.038, 21.195], [0.503, 7.078, 24.726], [4.673, 5.233, 19.295], [5.754, 3.575, 24.729], [0.546, 8.824, 22.769], [2.944, 3.575, 24.782], [1.796, 5.325, 24.354], [8.195, 0.075, 24.778], [7.049, 8.824, 24.355], [9.063, 0.216, 16.9], [1.797, 1.823, 24.354], [3.07, 3.816, 17.741], [0.545, 5.326, 22.768], [4.584, 2.797, 13.743], [8.5, 8.755, 20.724], [2.191, 4.823, 20.282], [3.267, 1.827, 22.965], [8.519, 8.825, 22.965], [8.516, 5.326, 22.964], [5.365, 8.668, 20.282], [1.361, 8.808, 15.679], [4.578, 2.165, 19.163], [7.154, 3.526, 20.492], [8.195, 3.577, 24.782], [5.795, 1.817, 22.772], [1.879, 4.292, 16.156], [0.544, 1.817, 22.77], [3.207, 0.549, 19.255], [9.568, 10.497, 21.189], [7.047, 1.824, 24.356], [2.262, 8.475, 20.893], [0.301, 1.206, 17.006], [0.281, 5.52, 20.505], [0.412, 1.587, 20.647], [2.633, 7.307, 15.152], [4.382, 3.577, 23.258], [6.08, 1.747, 20.436], [2.944, 7.075, 24.779], [5.795, 8.823, 22.772], [2.241, 2.301, 20.001], [9.633, 0.076, 23.253], [7.047, 5.325, 24.356], [3.267, 8.826, 22.965], [0.504, 3.577, 24.724], [4.382, 7.077, 23.255], [5.754, 0.077, 24.728], [0.503, 0.076, 24.726], [4.645, 3.595, 21.15], [7.524, 10.175, 17.932], [6.848, 7.32, 20.808], [9.633, 7.076, 23.253], [4.828, 7.411, 14.628], [8.65, 3.539, 18.476], [2.118, 1.972, 12.975], [1.126, 3.608, 14.353], [8.905, 8.893, 18.825], [3.986, 10.215, 15.11], [1.921, 0.451, 17.774], [9.018, 3.214, 15.406], [4.779, 9.395, 16.41], [6.144, 8.086, 18.315], [1.704, 7.205, 13.416], [7.617, 8.158, 13.968], [7.961, 3.719, 13.028], [10.304, 7.533, 17.452], [10.06, 5.4, 18.704], [7.166, 1.529, 18.676], [6.939, 10.042, 20.196], [3.669, 8.036, 16.832], [9.626, 3.864, 13.912], [5.844, 5.934, 16.599], [6.037, 3.44, 12.967], [10.429, 2.847, 12.227], [8.158, 7.104, 16.775], [4.839, 10.487, 17.841], [9.622, 5.566, 14.123], [3.479, 3.841, 19.519]]}, "structure_after_r2SCAN": {"cell_angstrom": [10.5, 10.5, 30.0], "elements": "O O O O Si O O Si O O O Si O O Si O O Si O O O O O O O O O O Si O Si O Si O O Si O Si O O O O Si O Si O O Si O O Si Si Si O O Si O O O O O Si Si O Si Si O Si Si Si O O O O O O O O O O O Hf Hf O Hf Hf O O O O O O O O O O O O O Hf O Hf O Hf O O O Hf O O O O Hf O O O O O Hf O Hf O Hf Hf Hf Hf Hf Hf Hf Hf O O O Hf Hf O O Hf O O O Hf O Hf O Nd Nd O O O O O W O O Nd O Nd O O O O W O W O O O O W", "tags": "10111101010011110011001101001001100010001001010101010111000000010100100111211111222121211122212122222212121112221111221211211111212212222222111211111111111111111111111111", "positions_angstrom": [[3.039, 3.194, 11.339], [8.316, 8.392, 5.397], [1.508, 6.582, 16.172], [1.15, 9.836, 12.84], [0.471, 9.89, 14.369], [7.246, 6.074, 18.399], [6.318, 6.711, 5.218], [4.214, 3.582, 10.354], [1.421, 1.264, 5.472], [6.467, 0.436, 10.195], [6.534, 1.057, 5.897], [5.37, 5.598, 5.91], [3.965, 10.092, 10.115], [4.106, 4.942, 9.474], [8.917, 7.513, 10.845], [9.643, 9.014, 14.524], [9.181, 1.003, 5.538], [1.27, 0.757, 8.769], [0.838, 1.708, 10.006], [8.845, 1.311, 10.904], [0.269, 9.429, 5.673], [5.67, 9.144, 5.705], [7.974, 7.139, 12.054], [3.38, 7.596, 8.888], [2.613, 5.385, 7.513], [3.6, 5.608, 14.968], [7.86, 4.992, 8.074], [8.038, 2.604, 7.255], [5.135, 6.161, 14.823], [3.978, 0.631, 5.673], [2.709, 4.539, 6.129], [9.238, 6.212, 9.932], [2.885, 8.9, 9.768], [3.137, 3.019, 6.426], [5.168, 0.045, 7.97], [8.206, 8.943, 8.297], [1.54, 9.719, 9.3], [0.126, 0.5, 6.056], [1.202, 4.577, 5.536], [2.591, 0.856, 7.842], [5.505, 4.111, 11.318], [9.595, 8.329, 7.718], [6.825, 8.054, 5.979], [6.105, 5.243, 13.897], [2.78, 1.459, 6.341], [4.676, 2.227, 9.538], [8.992, 4.563, 5.735], [6.801, 7.168, 17.266], [10.44, 6.802, 5.744], [7.582, 10.052, 12.501], [10.389, 5.257, 6.217], [1.233, 8.321, 12.138], [3.793, 6.082, 8.354], [10.37, 8.031, 11.375], [9.48, 3.624, 9.82], [7.432, 0.714, 11.466], [3.939, 5.173, 5.241], [8.042, 10.459, 7.732], [7.034, 8.044, 7.608], [0.086, 0.824, 7.668], [4.993, 6.322, 7.31], [9.786, 8.22, 6.103], [7.77, 4.099, 6.725], [8.289, 8.711, 9.885], [9.235, 4.966, 8.944], [5.049, 0.622, 9.465], [6.305, 4.276, 6.066], [5.329, 0.082, 6.347], [10.011, 2.399, 10.71], [7.97, 1.132, 6.62], [10.423, 5.112, 7.852], [2.519, 8.261, 11.188], [6.537, 10.071, 15.625], [9.995, 2.053, 18.519], [5.791, 7.589, 24.311], [0.48, 3.798, 16.96], [6.63, 1.925, 12.26], [10.075, 4.075, 20.472], [1.736, 10.923, 20.136], [3.556, 9.544, 18.956], [8.554, 2.337, 22.548], [1.834, 9.334, 23.937], [4.42, 0.586, 22.838], [0.587, 0.988, 14.63], [9.667, 4.087, 22.838], [6.221, 5.766, 20.195], [5.832, 5.832, 22.355], [4.108, 7.838, 20.78], [4.671, 0.623, 20.618], [1.234, 7.858, 19.446], [8.233, 7.583, 24.363], [2.981, 0.585, 24.361], [3.304, 5.836, 22.549], [9.564, 7.547, 20.796], [0.54, 7.587, 24.309], [4.708, 5.765, 18.894], [5.791, 4.085, 24.312], [0.583, 9.333, 22.352], [2.981, 4.085, 24.365], [1.833, 5.835, 23.937], [8.232, 0.584, 24.361], [7.086, 9.334, 23.938], [9.21, 0.421, 16.571], [1.834, 2.333, 23.937], [3.235, 4.171, 17.367], [0.582, 5.836, 22.351], [4.747, 2.963, 13.764], [8.538, 9.232, 20.328], [2.205, 5.355, 19.78], [3.304, 2.336, 22.548], [8.556, 9.334, 22.548], [8.553, 5.836, 22.547], [5.392, 9.153, 19.88], [1.461, 9.145, 15.444], [4.648, 2.647, 18.844], [7.161, 3.971, 20.094], [8.232, 4.087, 24.364], [5.832, 2.327, 22.355], [1.909, 4.672, 15.979], [0.581, 2.326, 22.353], [3.198, 1.107, 18.772], [9.59, 10.992, 20.781], [7.084, 2.333, 23.939], [2.327, 9.03, 20.452], [0.204, 1.775, 16.587], [0.322, 6.1, 20.039], [0.44, 2.082, 20.212], [2.734, 7.602, 14.93], [4.418, 4.086, 22.841], [6.177, 2.14, 19.994], [2.981, 7.585, 24.362], [5.832, 9.333, 22.354], [2.27, 2.828, 19.612], [9.67, 0.586, 22.836], [7.084, 5.835, 23.939], [3.304, 9.335, 22.548], [0.541, 4.087, 24.307], [4.419, 7.587, 22.838], [5.791, 0.586, 24.31], [0.54, 0.585, 24.309], [4.637, 4.164, 20.767], [7.594, 10.566, 17.533], [6.859, 7.793, 20.43], [9.67, 7.586, 22.836], [4.885, 7.622, 14.16], [8.769, 4.044, 18.289], [2.391, 1.945, 13.091], [1.305, 3.549, 14.365], [8.924, 9.227, 18.441], [3.863, 10.916, 14.388], [1.959, 1.157, 17.246], [9.233, 3.007, 15.35], [4.709, 10.235, 15.788], [6.202, 8.583, 17.944], [1.641, 7.332, 13.339], [7.549, 8.33, 13.865], [8.092, 3.791, 13.07], [10.204, 8.023, 16.865], [9.98, 6.04, 18.313], [7.235, 1.943, 18.224], [6.98, 10.515, 19.768], [3.911, 8.729, 16.281], [9.78, 3.77, 13.842], [5.77, 6.342, 16.296], [6.142, 3.577, 12.916], [10.539, 2.88, 12.202], [8.022, 7.591, 16.285], [4.721, 11.236, 17.24], [9.921, 5.448, 14.182], [3.54, 4.348, 19.166]]}, "notes_on_the_results": {"known_limit": "Where our DFT code holds a lanthanide's 4f shell in the core, it uses pslibrary's PAW files with an added f projector. That projector was set by agreement with VASP, so a repeat in VASP isn't wholly independent. "}, "run_times": ["melt and quench of 2 cells with the learned potential PET-MAD, 64 runs (170 atoms): 2,180 to 5,684 s each on 4 vCPUs (AMD EPYC, Intel Xeon).", "r²SCAN relaxation in our DFT code, 128 runs (170 atoms): 143 to 1,262 s each on 16 vCPUs (AMD EPYC, Intel Xeon).", "HSE06 single point in our DFT code, 4 runs (170 atoms): 430 to 771 s each on 16 vCPUs (AMD EPYC, Intel Xeon)."]}